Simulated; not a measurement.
{"formula": "Fe2PtCu", "space_group": "Pmmn", "property": "relaxed structure and formation energy", "method": {"name": "r²SCAN", "program": "dft", "known_error": "On magnetic metals in our tests, it missed measured formation enthalpies by 0.08 eV per atom and volumes by 2% on average. Its competing phases and elements may have used any of our builds. Put on one zero, their energies agreed within 0.13 meV per atom in nine of ten, but about one magnetic run in fifty ended in another state."}, "notes": ["A learned potential took the relaxation's first steps, and DFT finished it. No distortion of lower symmetry was looked for, except any that an order of spins or orbitals brings, so the crystal may be unstable against one.", "The values with spin–orbit coupling rest on a further run, with no atom moved and the spins started along c. All the others leave it out.", "The hull is built from a list of measured and predicted phases of these elements, in the same method. Most of those were relaxed by a learned potential and then loosely by DFT, which in a few left the potential's cell as it was.", "In our tests the cohesive energies of 22 transition metals missed by 0.4 eV per atom on average, and a compound carries its elements' errors in proportion.", "The states at the Fermi level are averaged over about 0.1 eV.", "The formation energy is relative to ferromagnetic bcc Fe, fcc Pt and fcc Cu.", "Our list of phases has no other structure of this formula, so none was compared.", "r²SCAN puts the magnetic metals Cr, Fe and Co too low in energy beside many of their compounds, so one that has been made can seem unstable, most of all where that element is among its competing phases. In our tests, the formation energies of CoSb, Co₂P, Zr₂Co, HfCo₂, FeGe, FeSi and Cr₃Si lay about 0.1 to 0.2 eV per atom above measured ones, but those of Pt's alloys with Cr or Fe (CrPt₃, FePt, FePt₃ and Fe₃Pt) lay about as far below.", "r²SCAN can give a metal moments that are too large, or that the real one lacks, and can choose the wrong order."], "values": {"formation_energy_eV_per_atom": -0.119, "energy_above_hull_meV_per_atom": 73, "cohesive_energy_eV_per_atom": 4.85, "band_gap_eV": 0.0, "states_at_fermi_level_per_eV_per_atom": 0.5, "unenhanced_sommerfeld_coefficient_mJ_per_K2_per_mol_of_atoms": 1.18, "density_g_per_cm3": 11.96, "volume_Å3_per_atom": 12.85, "magnetic_order": "ferromagnetic", "kind_of_order_is_decided_in_this_method": true, "net_moment_μB_per_formula_unit": 6.36, "formation_energy_with_spin_orbit_eV_per_atom": -0.114, "band_gap_with_spin_orbit_eV": 0.0, "states_at_fermi_level_with_spin_orbit_per_eV_per_atom": 0.49, "dimensions_of_bonding": 3, "is_polar": false, "nearest_neighbours_Å": {"Fe–Fe": 2.46, "Pt–Cu": 2.58}, "neighbours": {"Fe": "4 Fe (1 at 2.46, 2 at 2.62 and 1 at 2.69 Å), 4 Cu (1 at 2.59, 2 at 2.65 and 1 at 2.66 Å) and 4 Pt (2 at 2.61 and 2 at 2.68 Å) [anticuboctahedron]", "Pt": "4 Cu (2 at 2.58 and 2 at 2.64 Å) and 8 Fe (4 at 2.61 and 4 at 2.68 Å) [anticuboctahedron]", "Cu": "4 Pt (2 at 2.58 and 2 at 2.64 Å) and 8 Fe (2 at 2.59, 4 at 2.65 and 2 at 2.66 Å) [anticuboctahedron]"}, "shortest_distances_of_other_pairs_Å": {"Pt–Pt": 3.67, "Cu–Cu": 3.71}, "lowest_mixture_of_other_formulas": [{"formula": "Fe3Pt", "space_group": "Pm-3n", "share_of_atoms": 0.625, "formation_energy_eV_per_atom": -0.207, "structure_is_from": "Alexandria"}, {"formula": "PtCu7", "space_group": "Fm-3m", "share_of_atoms": 0.25, "formation_energy_eV_per_atom": -0.088, "structure_is_from": "Alexandria"}, {"formula": "FePt2Cu", "space_group": "I4/mmm", "share_of_atoms": 0.125, "formation_energy_eV_per_atom": -0.327, "structure_is_from": "OQMD"}], "energy_above_that_mixture_meV_per_atom": 73}, "structure": {"origin_choice": 2, "cell": {"a": 4.299, "b": 5.154, "c": 4.64}, "sites": [["Fe", "4e", 0.25, 0.5112, 0.1617], ["Pt", "2a", 0.25, 0.25, 0.6613], ["Cu", "2b", 0.25, 0.75, 0.6694]], "relaxed_in": "r²SCAN", "before_relaxation": {"source": "a calculated one from the Alexandria database", "space_group": "Pmmn", "origin_choice": 2, "cell": {"a": 4.309, "b": 5.185, "c": 4.648}, "sites": [["Fe", "4e", 0.25, 0.5084, 0.1617], ["Pt", "2a", 0.25, 0.25, 0.6632], ["Cu", "2b", 0.25, 0.75, 0.6702]]}}, "notes_on_the_results": {"notes": ["The Fe₃Pt in the mixture lies 52 meV per atom below a measured form, which is in space group Pm-3m (COD 1523353)."]}, "run_times": {"relaxation_and_ground_state": ["The learned potential PET-OMat, first guess at the structure, which DFT may not use (8 atoms): 10 s on 4 vCPUs (Intel Xeon).", "r²SCAN single point, 11 runs (8 atoms): from 10 s (320 k-points, spin-polarised, light settings) to 37 s (300 k-points, spin-polarised, light settings) on 4 vCPUs, summing to 4.3 min.", "r²SCAN single point, 14 runs (spin-polarised): from 7 s (16 atoms, 168 k-points, light settings) to 42 s (16 atoms, 432 k-points) on 16 vCPUs, summing to 4.3 min.", "r²SCAN relaxation, 5 runs (spin-polarised): from 9 s (8 atoms, 360 k-points, 6 steps) to 69 s (16 atoms, 192 k-points, 10 steps) on 16 vCPUs, summing to 3.1 min.", "r²SCAN single point with band energies (8 atoms, 864 k-points, bands at 360 k-points, spin-polarised): 21 s on 16 vCPUs (Intel Xeon).", "r²SCAN single point with density of states (8 atoms, 216 k-points, 1,728-point k-mesh for the density of states, spin-polarised): 14 s on 16 vCPUs (AMD EPYC).", "r²SCAN+SOC single point with density of states (8 atoms, 216 k-points, 1,728-point k-mesh for the density of states): 53 s on 16 vCPUs (Intel Xeon).", "Together these used 2.7 vCPU-hours."]}}